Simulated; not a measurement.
{"formula": "Ca4N2HBr", "space_group": "R-3m", "property": "relaxed structure and formation energy", "method": {"name": "r²SCAN", "program": "dft", "known_error": "On compounds other than oxides and halides in our tests, it missed measured formation enthalpies by 0.06 eV per atom and volumes by 1.6% on average. Its competing phases and elements may have used any of our builds. Put on one zero, their energies agreed within 0.13 meV per atom in nine of ten, but about one magnetic run in fifty ended in another state."}, "notes": ["A learned potential took the relaxation's first steps, and DFT finished it. No distortion of lower symmetry was looked for, except any that an order of spins or orbitals brings, so the crystal may be unstable against one.", "The hull is built from a list of measured and predicted phases of these elements, in the same method. Most of those were relaxed by a learned potential and then loosely by DFT, which in a few left the potential's cell as it was.", "A label such as Ca1 counts that element's sites, in the structure's order.", "The formation energy is relative to fcc Ca, N₂ molecules, H₂ molecules and solid Br₂.", "Our list of phases has no other structure of this formula, so none was compared.", "The gap in r²SCAN is typically 20 to 30% too narrow, by our tests."], "values": {"formation_energy_eV_per_atom": -1.288, "energy_above_hull_meV_per_atom": 7, "cohesive_energy_eV_per_atom": 3.99, "band_gap_eV": 2.62, "gap_is_direct": true, "least_direct_gap_eV": 2.62, "density_g_per_cm3": 3.08, "volume_Å3_per_atom": 18.14, "magnetic_order": "none", "dimensions_of_bonding": 3, "is_polar": false, "nearest_neighbours_Å": {"Ca–N": 2.43, "Ca–H": 2.67, "Ca–Br": 3.07}, "neighbours": {"Ca1": "3 N at 2.43 Å and 3 Br at 3.07 Å [CaN₃Br₃ octahedron, angles 73 to 97°]", "Ca2": "3 N at 2.43 Å and 3 H at 2.67 Å [CaN₃H₃ octahedron, uneven bonds, angles 86 to 97°]", "N": "6 Ca at 2.43 Å", "H": "6 Ca at 2.67 Å", "Br": "6 Ca at 3.07 Å"}, "shortest_distances_of_other_pairs_Å": {"Ca–Ca": 3.23}, "lowest_mixture_of_other_formulas": [{"formula": "Ca2NBr", "space_group": "R-3m", "share_of_atoms": 0.5, "formation_energy_eV_per_atom": -1.641, "structure_is_from": "the Materials Project"}, {"formula": "Ca2NH", "space_group": "R-3m", "share_of_atoms": 0.5, "formation_energy_eV_per_atom": -0.949, "structure_is_by_analogy": true}], "energy_above_that_mixture_meV_per_atom": 7}, "structure": {"cell": {"a": 3.636, "c": 38.028}, "sites": [["Ca", "6c", 0, 0, 0.1079], ["Ca", "6c", 0, 0, 0.3768], ["N", "6c", 0, 0, 0.2576], ["H", "3a", 0, 0, 0], ["Br", "3b", 0, 0, 0.5]], "relaxed_in": "r²SCAN", "before_relaxation": {"source": "a calculated one, made by putting other elements into a structure from the Materials Project or the Crystallography Open Database and relaxing it with the learned potential PET-OMat", "space_group": "R-3m", "cell": {"a": 3.659, "c": 38.297}, "sites": [["Ca", "6c", 0, 0, 0.1077], ["Ca", "6c", 0, 0, 0.3767], ["N", "6c", 0, 0, 0.2577], ["H", "3a", 0, 0, 0], ["Br", "3b", 0, 0, 0.5]]}}, "notes_on_the_results": {"notes": ["Through its 3 N and 3 Br, Ca1 shares edges with 12 Ca, and corners with 6 Ca (Ca–N/Br–Ca 180°). Through its 3 N and 3 H, Ca2 shares edges with 12 Ca, and corners with 6 Ca (Ca–N/H–Ca 180°).", "The Ca₂NH in the mixture lies 4 meV per atom below a measured form, which is in space group Fd-3m (COD 4030718).", "No moments survive from a start with parallel spins.", "The band gap is direct, at the zone-boundary point k = (0.5, 0, 0.5). Here k is in the reciprocal axes of the conventional cell."]}, "run_times": {"relaxation_and_ground_state": ["The learned potential PET-MAD, first guess at the structure, which DFT may not use (8 atoms): 8 s on 4 vCPUs (AMD EPYC).", "r²SCAN single point (8 atoms, 100 k-points, spin-polarised): 6 s on 4 vCPUs (AMD EPYC 9R45).", "r²SCAN relaxation, 2 runs (8 atoms): 9 s (100 k-points, 6 steps) and 9 s (289 k-points, 2 steps) on 4 vCPUs (Intel Xeon 6975P-C).", "r²SCAN single point with band energies, 2 runs (8 atoms, 100 k-points): 6 s (bands at 18 k-points) and 30 s (bands at 60 k-points) on 4 vCPUs.", "Together these used 4.5 vCPU-minutes."]}}